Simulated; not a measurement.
{"formula": "C9H10O4", "space_group": "P-1", "property": "spin–orbit splittings at the band edges", "method": {"name": "r²SCAN with spin–orbit coupling", "program": "dft", "known_error": "In our tests on 11 semiconductors with no atom heavier than tellurium, r²SCAN's split-off energies were typically 5% under the measured ones (in Carrier and Wei, arXiv:cond-mat/0403409), while its gaps are usually too narrow, and its spin splittings have had only one test against measurement (Sakano et al., arXiv:1205.3005)."}, "notes": ["The bands, and so the gap, were made self-consistent with spin–orbit coupling, with no atom moved.", "The crystal has an inversion, which with time reversal keeps every level twofold, so no band's spins are split.", "Coordinates of k are in the reciprocal axes of the conventional cell.", "The remaining notes are on the crystal's structure and ground state.", "In a crystal of molecules, the gap in r²SCAN+rVV10 was typically 35 to 45% narrower than by G₀W₀ in our tests."], "structure": {"cell": {"a": 6.656, "b": 7.651, "c": 7.798, "alpha": 95.67, "beta": 94.68, "gamma": 96.46}, "sites": [["C", "2i", 0.0239, 0.343, 0.3318], ["C", "2i", 0.0508, 0.8237, 0.6258], ["C", "2i", 0.1078, 0.5684, 0.7725], ["C", "2i", 0.1791, 0.3219, 0.9157], ["C", "2i", 0.2327, 0.4105, 0.4013], ["C", "2i", 0.2441, 0.906, 0.6797], ["C", "2i", 0.3036, 0.6491, 0.8263], ["C", "2i", 0.3523, 0.9577, 0.2134], ["C", "2i", 0.3723, 0.8157, 0.7806], ["H", "2i", 0.0524, 0.1121, 0.4539], ["H", "2i", 0.0977, 0.1964, 0.9387], ["H", "2i", 0.1942, 0.9366, 0.1608], ["H", "2i", 0.2288, 0.4007, 0.0393], ["H", "2i", 0.3095, 0.2975, 0.8443], ["H", "2i", 0.2931, 0.0359, 0.6436], ["H", "2i", 0.361, 0.9647, 0.3544], ["H", "2i", 0.4089, 0.5844, 0.9032], ["H", "2i", 0.43, 0.8489, 0.1614], ["H", "2i", 0.4525, 0.5963, 0.4124], ["O", "2i", 0.0396, 0.4076, 0.8148], ["O", "2i", 0.3114, 0.5599, 0.3505], ["O", "2i", 0.33, 0.3286, 0.503], ["O", "2i", 0.435, 0.1215, 0.1593]], "relaxed_in": "r²SCAN+rVV10", "starting_structure": "a measured one from the Crystallography Open Database"}, "values": {"r²SCAN_gap_without_the_coupling_eV": 3.39, "r²SCAN_gap_with_the_coupling_eV": 3.39, "valence_top_at": "near k = (−0.08, 0.38, 0.12)", "conduction_bottom_at": "near k = (−0.06, 0.15, 0.17)", "valence_spin_splitting_meV": 0, "valence_spin_splitting_coefficient_α_eV_Å": 0, "conduction_spin_splitting_meV": 0, "conduction_spin_splitting_coefficient_α_eV_Å": 0}, "ground_state": {"method": "r²SCAN+rVV10", "program": "dft", "energy_above_hull_meV_per_atom": 214, "magnetic_order": "none"}, "notes_on_the_results": {"notes": ["Without the coupling, neither edge is a threefold level that lies clear of the other bands, so no split-off energy is given."]}, "run_times": {"this_property": ["r²SCAN single point, 2 runs (46 atoms): 8 s (24 k-points) and 21 s (120 k-points) on 16 vCPUs (Intel Xeon).", "r²SCAN single point with band energies, 3 runs (46 atoms, 24 k-points): from 5 s (bands at 15 k-points) to 21 s (bands at 33 k-points) on 16 vCPUs, summing to 40 s.", "r²SCAN+SOC single point with band energies (46 atoms, 24 k-points, with a search for the band edges over many further k-points): 44 s on 16 vCPUs (Intel Xeon).", "Together these used 30 vCPU-minutes."]}}